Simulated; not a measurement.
{"formula": "Rb2AgNbTe4", "space_group": "Fddd", "property": "orbital make-up of the electronic states", "method": {"name": "r²SCAN+rVV10, with Löwdin's projections of the states", "program": "our DFT code", "known_error": "In our tests on 61 crystals, our DFT code and VASP agreed within 0.05 eV on a centre and 1 point on a share nine times in ten, but another choice of orbitals often changes a share by 10 to 60% of itself, and typically moves a centre by 0.1 eV, or by 0.3 for an early metal's d and 0.7 for a metal's p."}, "notes": ["Our DFT code projects the states on free atoms' orbitals, made orthogonal by Löwdin's method, and our own script averages over energy, so counts and shares are approximate.", "A shell's centre is the mean energy of the middle 80% of its filled states, over all its element's atoms, and its marks are the means around their 10% and 90% points. Its count includes its share of the bonds, so a formally empty shell has one too.", "Energies are from the valence-band top, and states are counted down to −12 eV, or −17 for Rb 4p, Nb 4d, Te 5s and Te 5p. A shell may have gaps between its marks, so its centre is a mean and needn't be a level. Weight in a distant band can pull a mark far out, and the centre too.", "The shares of the highest filled and the lowest empty state are means over any states that are degenerate with them. Those within 0.3 eV can differ, since a flatter band nearby can outweigh that state.", "The rest of the states lies in shells that aren't named, such as most elements' outer s, or in no orbital, as between the atoms. Most metals' empty p shells aren't projected on, so their neighbours' counts and shares take in part of that weight.", "These states are calculated without spin–orbit coupling, which would split Rb 4p and Te 5p.", "The remaining notes are on the crystal's structure and ground state.", "r²SCAN+rVV10 puts Cu's and Ag's filled d levels too high, so such a compound's gap is typically 0.6 to 1.1 eV too narrow, and can close."], "values": {"filled_shells": {"Rb 4p": {"electrons_per_atom": 6.0, "centre_eV": -11.14, "lower_mark_eV": -11.3, "upper_mark_eV": -10.8}, "Ag 4d": {"electrons_per_atom": 9.8, "centre_eV": -4.09, "lower_mark_eV": -4.4, "upper_mark_eV": -2.4}, "Nb 4d": {"electrons_per_atom": 4.2, "centre_eV": -2.12, "lower_mark_eV": null, "upper_mark_eV": -1.3}, "Te 5s": {"electrons_per_atom": 1.8, "centre_eV": -10.37, "lower_mark_eV": -11.1, "upper_mark_eV": -8.3}, "Te 5p": {"electrons_per_atom": 4.6, "centre_eV": -1.8, "lower_mark_eV": -3.6, "upper_mark_eV": -0.4}}, "shares_within_0.3_eV_of_the_valence_band_top_percent": {"Te 5p": 90, "Ag 4d": 5, "Nb 4d": 2, "Te 5s": 1, "the rest": 3}, "shares_within_0.3_eV_of_the_conduction_band_bottom_percent": {"Nb 4d": 61, "Te 5p": 28, "Ag 4d": 1, "Te 5s": 1, "the rest": 9}, "shares_of_the_highest_filled_state_percent": {"Te 5p": 88, "Ag 4d": 8, "Nb 4d": 2, "Te 5s": 1, "the rest": 2}, "shares_of_the_lowest_empty_state_percent": {"Nb 4d": 68, "Te 5p": 22, "Te 5s": 1, "the rest": 9}}, "structure": {"origin_choice": 2, "cell": {"a": 6.369, "b": 14.535, "c": 25.819}, "sites": [["Rb", "16g", 0.125, 0.125, 0.4427], ["Ag", "8a", 0.125, 0.125, 0.125], ["Nb", "8b", 0.125, 0.125, 0.625], ["Te", "32h", 0.1047, 0.2687, 0.9349]], "relaxed_in": "r²SCAN+rVV10", "starting_structure": "a calculated one, made by putting other elements into a structure from the Materials Project or the Crystallography Open Database and relaxing it with the learned potential PET-OMat"}, "ground_state": {"method": "r²SCAN+rVV10", "program": "our DFT code", "energy_above_hull_meV_per_atom": 0, "magnetic_order": "none"}, "notes_on_the_results": {"notes": ["Part of Nb 4d lies far down, among the s bands, which pull its lower mark down to −5.9 eV, so that isn't given as a value.", "The highest energy at which Rb 4p holds most of the states is −11.04 eV, with no empty range between that and the next filled states."]}, "run_times": {"this_property": ["Our DFT code, r²SCAN+rVV10 single point with density of states (16 atoms, 5×5×5 k-mesh, 10×10×10 k-mesh for the density of states): 2.2 min on 16 vCPUs (Intel Xeon)."]}}